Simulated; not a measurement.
{"material": "amorphous Zn₄₀In₂₈Hf₁₈Ge₁₄ oxide", "family": "amorphous oxide semiconductors", "design": {"base": "Zn", "second": "Ge", "second_percent": 14, "third": "Hf", "third_percent": 18, "fourth": "In", "fourth_percent": 28}, "nominal_atomic_percent": {"Ge": 5.69, "Hf": 7.32, "In": 11.38, "O": 59.35, "Zn": 16.26}, "method": "One cell of this glass, which learned potentials quenched from the melt and DFT then relaxed. One cell's values scatter about the glass's. Springs kept the hot anions from pairing. So fast a quench leaves more disorder than a real glass has, and the composition may really crystallise or unmix. VASP then calculated the cells in r²SCAN+rVV10 at one k-point, without spin. A learned potential proposes how the ions follow a strain or a field, and directions in which it slides are pinned. That can leave one cell's modulus a fifth too high. The moduli are Voigt's averages, an upper bound. Neighbours are counted within 1.32 times the cation's usual distance to its three nearest anions, and their means are over the cations. The mean bond length averages each kind of bond's median. The formation energy is from the elements' crystals and molecules, with no correction. The electrons' responses are plain r²SCAN's. The spectrum is of independent electrons on a finer mesh, with the empty bands raised by HSE06's shift. Tauc's line is fitted where α is 30,000 to 200,000 per cm, and no gap is given where it ends well below the cells' lowest transitions. The index is at 633 nm, from ε∞ in a finite field, with that spectrum's dispersion.", "check_against_measurements": {"summary": "Against measurements on dense films and bulk glasses of oxides and oxynitrides, this method's mean error, and its root-mean-square error in a change, were: density 1% low and 5% (45 cases); Young's modulus 18% low and 21% (29 cases); index 1% high and 3% (34 cases); dielectric constant κ 3% low and 37% (76 cases); Tauc gap 13% low and 23% (31 cases, and 1 with no value). Over amorphous materials of all sorts, they were 1% high and 2% for 50 bond lengths, and 1% high and 13% for 53 coordination numbers. No formation energy or thermal conductivity was compared.", "properties": {"density": {"bar": "met", "least_change_taken_as_resolved": "12%"}, "Young's modulus": {"bar": "missed, with an error in a change of 21% (23% among films), against a bar of 11% and 64% for predicting no change", "least_change_taken_as_resolved": "26%"}, "refractive index": {"bar": "missed, with an error in a change of 4.1% among films, against a bar of 3.5% and 19% for predicting no change", "least_change_taken_as_resolved": "7%"}, "dielectric constant κ": {"bar": "missed, with an error in a change of 37% (45% among films), against a bar of 15% and 90% for predicting no change", "least_change_taken_as_resolved": "57%"}, "mean bond length": {"bar": "missed, with an error in a change of 2.7% among films, against a bar of 2% and 22% for predicting no change", "least_change_taken_as_resolved": "4%"}, "mean coordination number": {"bar": "missed, with an error in a change of 13% (15% among films), against a bar of 10% and 69% for predicting no change", "least_change_taken_as_resolved": "17%"}}}, "atoms_in_the_cell": {"Ge": 5, "Hf": 8, "In": 12, "O": 61, "Zn": 17}, "density_g_per_cm3": 6.546, "youngs_modulus_gpa": 87.341, "mean_coordination": 5.0, "mean_bond_length_angstrom": 2.038, "formation_energy_ev_per_atom": -2.121, "static_dielectric_constant": 13.827, "refractive_index": 2.001, "bulk_modulus_gpa": 90.787, "shear_modulus_gpa": 32.598, "electronic_dielectric_constant": 3.852, "hse06_gap_between_levels_at_gamma_ev": 3.057, "failures": [], "structure_from_the_learned_potential": {"cubic_cell_side_angstrom": 11.029, "positions_angstrom": {"Ge": [[4.679, 6.082, 7.367], [10.349, 1.607, 7.781], [0.94, 4.545, 9.692], [4.153, 0.268, 8.274], [6.399, 6.317, 4.8]], "Hf": [[6.249, 6.692, 9.843], [10.513, 2.586, 2.44], [5.059, 5.131, 2.02], [9.633, 0.314, 10.53], [3.405, 1.978, 10.687], [10.059, 4.643, 5.531], [8.762, 10.607, 2.975], [6.593, 2.593, 3.269]], "In": [[2.885, 2.719, 3.221], [10.081, 9.559, 6.801], [6.899, 9.499, 8.804], [1.356, 9.874, 9.177], [1.419, 0.034, 1.537], [0.893, 1.536, 5.278], [1.201, 7.071, 6.392], [3.806, 8.82, 5.999], [6.268, 0.254, 0.524], [10.973, 5.736, 2.374], [2.667, 3.432, 7.148], [8.594, 4.063, 8.45]], "O": [[6.695, 1.969, 5.25], [3.279, 1.379, 1.577], [10.259, 4.632, 9.623], [4.399, 4.47, 6.685], [8.305, 8.923, 7.502], [10.674, 10.308, 2.995], [1.177, 1.396, 3.212], [8.291, 10.851, 1.006], [10.515, 8.245, 5.233], [7.579, 7.5, 5.217], [2.233, 8.148, 4.837], [4.959, 6.889, 5.691], [3.641, 1.95, 8.463], [4.769, 3.547, 3.402], [5.213, 8.426, 9.241], [5.776, 0.078, 7.552], [6.739, 3.255, 8.081], [7.514, 4.996, 10.135], [2.35, 8.406, 10.374], [0.581, 8.486, 7.791], [7.65, 8.102, 10.31], [5.96, 0.867, 2.569], [1.264, 3.956, 2.416], [4.451, 5.797, 9.178], [7.616, 0.173, 9.704], [0.869, 5.176, 5.728], [0.919, 2.208, 7.387], [1.476, 5.891, 10.762], [2.979, 10.236, 7.542], [8.257, 8.62, 2.491], [10.463, 2.925, 4.498], [8.639, 1.749, 3.083], [4.811, 10.1, 4.764], [5.634, 6.568, 0.676], [10.557, 10.966, 8.584], [3.199, 7.232, 7.392], [9.789, 4.141, 1.558], [6.949, 4.655, 4.937], [3.304, 6.004, 2.343], [1.89, 0.389, 10.508], [4.16, 3.908, 0.549], [10.625, 9.567, 10.881], [4.396, 10.972, 10.012], [9.335, 2.834, 6.798], [10.649, 1.265, 0.934], [2.743, 2.391, 5.312], [9.665, 5.791, 3.976], [5.334, 9.52, 1.245], [0.895, 7.566, 2.36], [5.647, 1.988, 10.547], [5.966, 6.621, 3.151], [6.452, 6.317, 7.768], [6.788, 3.907, 1.764], [2.692, 9.669, 2.478], [8.09, 10.66, 4.845], [1.779, 3.201, 10.442], [1.794, 5.008, 8.244], [10.307, 0.533, 6.146], [9.997, 6.805, 0.752], [9.211, 5.563, 7.096], [9.475, 2.054, 9.28]], "Zn": [[9.128, 5.234, 0.131], [6.293, 3.707, 10.89], [4.114, 9.123, 10.766], [6.452, 8.036, 1.856], [6.29, 0.009, 5.473], [0.714, 7.792, 0.384], [2.807, 7.73, 2.861], [0.694, 8.928, 3.807], [8.105, 7.092, 7.038], [2.786, 6.755, 9.386], [4.421, 10.498, 2.864], [8.709, 1.59, 5.26], [6.091, 3.529, 6.308], [6.697, 1.572, 8.779], [9.034, 8.456, 0.561], [2.434, 4.784, 1.016], [9.06, 7.652, 4.031]]}}, "structure_relaxed_by_dft": {"cubic_cell_side_angstrom": 11.007, "positions_angstrom": {"Ge": [[4.674, 6.1, 7.353], [10.345, 1.59, 7.758], [0.897, 4.526, 9.746], [4.108, 0.313, 8.208], [6.408, 6.337, 4.777]], "Hf": [[6.216, 6.688, 9.823], [10.53, 2.554, 2.457], [5.061, 5.128, 2.041], [9.616, 0.329, 10.495], [3.402, 1.958, 10.642], [10.14, 4.576, 5.55], [8.702, 10.582, 2.99], [6.636, 2.619, 3.263]], "In": [[2.917, 2.674, 3.201], [10.034, 9.521, 6.759], [6.861, 9.499, 8.768], [1.352, 9.839, 9.126], [1.392, 11.001, 1.494], [0.963, 1.449, 5.265], [1.198, 7.054, 6.354], [3.805, 8.823, 5.977], [6.261, 0.267, 0.523], [10.992, 5.698, 2.351], [2.588, 3.527, 7.066], [8.574, 4.059, 8.452]], "O": [[6.683, 1.992, 5.237], [3.346, 1.299, 1.558], [10.191, 4.646, 9.664], [4.368, 4.498, 6.651], [8.332, 8.842, 7.58], [10.615, 10.29, 2.993], [1.22, 1.342, 3.187], [8.28, 10.88, 1.01], [10.508, 8.206, 5.207], [7.627, 7.479, 5.21], [2.235, 8.142, 4.819], [4.997, 6.941, 5.694], [3.608, 1.997, 8.434], [4.781, 3.517, 3.375], [5.176, 8.401, 9.141], [5.743, 0.093, 7.497], [6.725, 3.268, 8.059], [7.466, 5.008, 10.122], [2.323, 8.373, 10.332], [0.561, 8.453, 7.76], [7.532, 8.153, 10.388], [6.014, 0.867, 2.578], [1.281, 3.899, 2.422], [4.43, 5.791, 9.161], [7.605, 0.186, 9.663], [1.002, 5.083, 5.781], [0.932, 2.214, 7.365], [1.425, 5.865, 10.837], [2.928, 10.253, 7.472], [8.209, 8.617, 2.498], [10.517, 2.872, 4.516], [8.644, 1.757, 3.099], [4.739, 10.131, 4.713], [5.507, 6.563, 0.65], [10.528, 10.928, 8.565], [3.181, 7.226, 7.358], [9.785, 4.113, 1.587], [6.908, 4.65, 4.88], [3.284, 5.935, 2.435], [1.88, 0.382, 10.459], [4.167, 3.887, 0.553], [10.611, 9.554, 10.874], [4.376, 10.954, 9.94], [9.319, 2.818, 6.786], [10.64, 1.264, 0.929], [2.787, 2.361, 5.298], [9.738, 5.736, 4.012], [5.286, 9.53, 1.206], [0.883, 7.544, 2.363], [5.626, 1.979, 10.508], [5.974, 6.647, 3.121], [6.466, 6.273, 7.762], [6.803, 3.949, 1.748], [2.647, 9.626, 2.456], [8.063, 10.639, 4.884], [1.76, 3.179, 10.469], [1.765, 5.039, 8.315], [10.323, 0.507, 6.125], [9.921, 6.79, 0.797], [9.261, 5.519, 7.082], [9.489, 2.063, 9.274]], "Zn": [[9.027, 5.207, 0.214], [6.217, 3.719, 10.857], [4.091, 9.1, 10.694], [6.413, 8.045, 1.784], [6.23, 0.047, 5.422], [0.687, 7.777, 0.39], [2.801, 7.695, 2.85], [0.714, 8.942, 3.79], [8.129, 7.034, 7.03], [2.732, 6.712, 9.354], [4.359, 10.544, 2.796], [8.694, 1.573, 5.276], [6.054, 3.544, 6.29], [6.652, 1.577, 8.739], [9.011, 8.463, 0.567], [2.462, 4.758, 1.039], [9.077, 7.59, 3.975]]}}, "run_times": ["melt and quench on the learned potential PET-MAD-S 1.6 (with VASP's single points, to correct its pressure), 6 runs (96 to 103 atoms): 2,587 to 4,317 s each on 16 vCPUs (AMD EPYC).", "r²SCAN+rVV10 relaxation in VASP, 6 runs (96 to 103 atoms): 2,236 to 7,060 s each on 16 vCPUs (AMD EPYC, Intel Xeon).", "r²SCAN response to a field in VASP, 4 runs (96 to 103 atoms): 1,160 to 2,224 s each on 16 vCPUs (AMD EPYC, Intel Xeon).", "r²SCAN+rVV10 force constants in VASP, 4 runs (96 to 103 atoms): 1,533 to 3,074 s each on 16 vCPUs (AMD EPYC, Intel Xeon).", "r²SCAN+rVV10 elastic constants in VASP, 6 runs (96 to 103 atoms): 2,515 to 10,385 s each on 16 vCPUs (AMD EPYC).", "HSE06 levels in VASP, 4 runs (96 to 103 atoms): 276 to 534 s each on 16 vCPUs (AMD EPYC, Intel Xeon).", "r²SCAN optical spectrum in VASP, 4 runs (96 to 103 atoms): 1,108 to 2,707 s each on 16 vCPUs (AMD EPYC)."]}